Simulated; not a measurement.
{"formula": "Ca3Pd2Al2", "space_group": "Pbcm", "property": "Bader charges", "method": {"name": "r²SCAN, with Bader's analysis of the density", "program": "our DFT code", "known_error": "In our tests on over 100 crystals, our DFT code's and VASP's mean charges of an element differed by 0.01 e in the median, and by about 0.3 e at most, in perchlorates, where our DFT code's match a calculation with all the electrons."}, "notes": ["Sites are numbered by element in the order of the structure's list, and are given only where an element's atoms differ by 0.05 e or more.", "A Bader charge is not an oxidation state: in a salt it's usually smaller, and in an alloy it also counts how the atoms share the space.", "Our own script averages the atoms' charges, and gives any maximum of the density on a bond between two like atoms of a non-metal or metalloid to those atoms.", "Electrons between the atoms, as in an electride, count as an atom's unless the density has a maximum there."], "values": {"mean_charges_e": {"Ca": 1.34, "Pd": -2.22, "Al": 0.21}, "charges_of_unlike_sites_e": {"Al1": 0.74, "Al2": -0.32}, "mean_basin_volumes_Å3": {"Ca": 15.4, "Pd": 34.5, "Al": 24.1}}, "structure": {"cell": {"a": 5.911, "b": 7.982, "c": 13.849}, "sites": [["Ca", "4d", 0.1365, 0.2379, 0.25], ["Ca", "8e", 0.3581, 0.6063, 0.5978], ["Pd", "8e", 0.1339, 0.5297, 0.0912], ["Al", "4c", 0.1122, 0.25, 0], ["Al", "4d", 0.3424, 0.5883, 0.25]], "relaxed_in": "r²SCAN", "starting_structure": "a calculated one from the Alexandria database"}, "ground_state": {"method": "r²SCAN", "program": "our DFT code", "energy_above_hull_meV_per_atom": 0, "magnetic_order": "none"}, "run_times": {"this_property": ["Our DFT code, r²SCAN single point with Bader charges (28 atoms, 140 k-points): 36 s on 16 vCPUs (AMD EPYC)."]}}